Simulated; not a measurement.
{"title": "Selective deposition: Ru(EtCp)₂ [bis(ethylcyclopentadienyl)ruthenium] on a layer of the inhibitor Hacac [acetylacetone (enol)] on bare Co(0001)", "layer": {"each_molecule_binds_by": "Hacac → C₅H₇O₂* + ½ H₂", "molecules_in_the_full_cell": 4, "molecules_per_nm2": 2.7, "note": "The layer is taken as given here, whether or not it would form and last at a process's temperature."}, "notation": "A star marks what is bound to the surface, and an inhibitor's group is written as its formula in square brackets.", "series": [{"series": "Selective deposition: Ru(EtCp)₂ [bis(ethylcyclopentadienyl)ruthenium] on a layer of Hacac [acetylacetone (enol)] on each surface", "what_changes": "the surface"}, {"series": "Selective deposition: each precursor on a layer of Hacac [acetylacetone (enol)] on bare Co(0001)", "what_changes": "the precursor"}, {"series": "Selective deposition: Ru(EtCp)₂ [bis(ethylcyclopentadienyl)ruthenium] on a layer of each inhibitor on bare Co(0001)", "what_changes": "the inhibitor"}], "method": {"slab": "The slab was cut from the bulk crystal, with 4 atomic layers. The lowest 2 are held at the bulk's places. Its pattern was then repeated in a wider cell. Learned potentials proposed the layer's packing. For this record DFT relaxed all but the 56 held atoms of the slab's 168 (Co₁₁₂C₂₀H₂₈O₈), in a periodic cell of 13.03 by 13.03 Å at 120° (1.47 nm²) that is 27.5 Å high. Those atoms and that height are the full layer's.", "dft": "Plane-wave PAW DFT, with a cutoff of 540 eV (around which the plane waves fade out), a 2×2 mesh of k-points shifted from Γ by 0.5 and 0.5 of a step, Gaussian smearing of 0.2 eV and a dipole correction. Each gas is one molecule in a box, at the same cutoff. Structures were converged on r²SCAN+rVV10's own forces, to 0.05 eV/Å, or at worst 0.1, unless a doubt says otherwise, by our optimiser, in which a learned potential only chooses the next point. Each energy is then a single point with a search for lower electronic states, magnetic ones included. That search keeps the slab's magnetic order. The values in optB88-vdW and rev-vdW-DF2 are such single points on r²SCAN+rVV10's structures, and not those methods' own minima or saddles.", "search": "The structures were proposed by the potential PET-MAD (PET-MAD-S 1.6, learned from r²SCAN without spin), with D3(BJ) added. It binds molecules too strongly to a magnet, so its paths are less sure here. For binding, the whole precursor was dropped on the layer from up to 28 starts, and the lowest were briefly annealed with the layer. A reaction's own start counts as bound too, unless the potential's way in to it has a hump that would hinder it. A lower start behind such a hump is noted, or listed as a reaction if it binds by over 1.8 eV. Each search's energies count from the lowest, in DFT, of a few forms of the layer alone, among them any lower one that it had itself made. These reactions were searched, unless a note says otherwise: the sort that is fastest on the clean face and up to two others, at the roomiest places that the layer leaves, and the likeliest of a few sorts of attack on the inhibitor. For each, the precursor was lowered into the layer from up to 28 starts, held with its bonds half made, and annealed. The lowest structures were climbed to saddles, or scanned along those bonds. Where the top was low, the precursor was also drawn back out by stages, to look for a higher point on its way in. DFT then converged the best path's top and its products, but didn't follow the path between them. A saddle has a negative curvature in DFT along the reacting bonds, and may have soft unstable motions besides. Where none was reached, the top is a structure that springs held, without the springs' energy, which can lie above or below the true saddle. Where the way in has a top too, the values are for the one whose free energy at 500 K is estimated to be higher, and each rate takes whichever is higher by its own method and temperature. A second learned potential also annealed some of the best structures, and its structure is used where DFT found that clearly lower. A lower pose or path, or another reaction altogether, may exist.", "warnings": "The optimiser's points go through the program's interface for dynamics, which can warn of a trajectory's energy whenever the search jumps to an unrelated structure. A real change of electronic state at a given structure shows against its single point, and is then listed as a doubt.", "states": "All of these are r²SCAN+rVV10's, unless a key names another method. An atom's number is its place in the cell, and a bonded neighbour is any atom within about 1.3 times the sum of the covalent radii, which at a saddle can be a mere contact. Energies count from the surface before the step, with any arriving gas far away. Atoms' moments are Hirshfeld's. The dipole is the whole cell's, and is positive where its positive end is on top. The room above a site is the mean distance to the inhibitors' nearest heavy atom from points 1.5, 3 and 4.5 Å above it, each counted up to 6 Å. Positions are those of the precursor and the atoms that hold it, with the vacuum along +z.", "rates": "Rates are by transition-state theory, from each named method's energies on r²SCAN+rVV10's structures, with a value for each temperature. The spread is the range of the methods' logarithms. rev-vdW-DF2 and optB88-vdW are close kin, so their agreement shows little. Gases are ideal, with their translation, rigid rotation, symmetry number and spin. Estimated vibrations come from a rule of ours, which turns a gas's rigid motions into soft vibrations and is fitted to calculated ones, so their prefactors are only typical ones. On 919 calculated states, most of them outside that fit, it misses the free energy's thermal part by 12% on average (about 13-fold in a rate at 280 °C), and by far more with bulky ligands, so it's shifted to match a like calculated state where there is one. For a bulky precursor that is bonded or reacting on an insulator's layer, that shift instead comes from fits of ours to how tightly its structure is held, made on about 4,000 calculated states. With each face left out in turn, they miss those states' thermal part by 5% on average (about threefold in a rate at 250 °C). They're less sure in the most crowded states, and at a top that is no saddle. On a conductor's layer the same fits are used, and are less sure, since they were made on insulators. They're corrected there by half of their mean miss on the clean face, for that precursor or else for others. Every site is taken to cover 0.2 nm², to match the calculated one, to ignore its neighbours and to trap each molecule that strikes it while it's empty. Desorption follows from that by detailed balance. “At once” marks a constant over kT/h, about 10¹³ s⁻¹, where this theory fails and no spread is given. A reaction's rate is how fast an unreacted site is converted for good, if that were its only reaction. A product can fall back until its by-product leaves, or until a further step uses it up, which is assumed to take a second. Only the time that a site spends unreacted is counted, so a rate can exceed that step's. An H atom that splits off an arriving molecule on a metal is assumed not to return. The rate includes the wait for a molecule, so it can't exceed the collisions, and methods that all reach that limit may still differ on the barrier. Tunnelling, other conformers and a weakly bound molecule's free gliding are left out, so the spread isn't the whole error. These are single steps on an ideal face, and not rates of growth."}, "known_errors": ["This method's transition states missed our check against measurements: r²SCAN+rVV10 put 18 of 19, mostly of small molecules on silicon and metals, lower against the gas than experiments do, and was off by 0.38 eV on average (76% of their mean size, or 3.7 decades in a rate at 250 °C), and rev-vdW-DF2 by 0.30 eV (59%). A second check judged r²SCAN+rVV10's mean errors by pass marks that we fixed beforehand. Its measurements are mostly of small molecules, and its desorptions mostly of weakly bound ones, near 200 K. The 55 free-energy barriers to desorption from metals were 22% off, mostly too high, which passes, but is no better than guessing one value for all (rev-vdW-DF2 was 30% off, mostly too low, and misses). Without Au and Ag r²SCAN+rVV10's error is 32%, which would miss. The 31 on bare oxides and graphite were 18% off, which passes (rev-vdW-DF2 was 29% off, and misses). The 20 prefactors of desorption were 1.5 decades off, mostly too high, which only just passes, but is no better than guessing one value for all. The 16 free-energy barriers to a first reaction on metals were 26% off, mostly too low, which misses (rev-vdW-DF2 was 26% off, mostly too low, and misses). The 14 free-energy barriers to a layer's decomposition on metals were 51% off, mostly too high, which misses, and is no better than guessing one value for all (rev-vdW-DF2 was 50% off, and misses). The worst was four times too high, in a perfect layer that left its fragments no free site, and 3 more layers gave no value. The 10 chances that a precursor reacts at a collision were 4.2 decades off, too high in 8, which misses, and is no better than guessing one value for all (rev-vdW-DF2 was 4.0 decades off, too high in 8, and misses). About half of those references are our estimates from the dose that saturates a face, whereas the calculation is for its best site. The 12 chances that H₂ or CH₄ reacts at a collision with a metal were 1.6 decades off, too high in 12, which passes (rev-vdW-DF2 was 1.0 decades off, too high in 10, and passes). The 43 full layers' densities were 27% off, which misses. On metals the outcome was right for 42 of 43 molecules that react on heating, and 18 of 27 that leave whole, which misses. Another 5 of its slowest cases hadn't ended. No rate was checked for a precursor of Mo, Ru or Hf, on a native oxide, or for any precursor on a layer.", "The layer is one packing in a small periodic cell, on an ideal slab, and a missing molecule repeats in every cell. A real layer has a range of gaps, and boundaries and dirt, and can spread aside to make room. A co-reactant can also change it, as by hydrolysing a silane's remaining ligands. So these numbers don't say whether a real film grows. No barrier in a layer has been checked against a measurement.", "Forty cases on layers were searched again, from another seed and with twice the effort. In r²SCAN+rVV10, 76 bound states moved by 0.06 eV on average (5% of the binding), and three were lower by 0.2 to 0.9 eV. 126 reactions' tops moved by 0.15 eV (13% of their mean distance from the gas's level): 12 were lower by 0.2 to 1.3 eV, and 14 higher by 0.2 to 1.0. So the fastest rate at 250 °C moved over a hundredfold on 17 of 75 faces. Both searches share their potentials and their rules for sites, and can miss the same path.", "Outside the rates, energies are electronic ones, extrapolated to no smearing, with no zero-point, thermal or entropy terms and no spin–orbit coupling. They hold for this slab and coverage, and the slab's size wasn't varied for this case.", "These are calculated steps on ideal slabs, and no forecast of whether or where a film grows, even where the methods agree. A rule that we built on such steps called 22 of 50 published cases of selective deposition rightly (44%), where always saying “no selectivity” gets 25."], "on_the_full_layer": {"the_layer_alone": {"room_above_the_roomiest_site_Å": 2.4, "moments_muB": {"cell": 200.45}, "work_function_eV": 3.16, "cell's_moment_by_method_muB": {"r²SCAN+rVV10": 200.4, "rev-vdW-DF2": 184.0, "optB88-vdW": 183.0}, "dipole_e_Å": 1.63}, "binding": {"value": {"quantity": "adsorption energy of the whole precursor, which is negative where it binds", "eV": {"r²SCAN+rVV10": -0.78, "optB88-vdW": -0.95, "rev-vdW-DF2": -0.66}, "agreement": "The slab's 3 methods with dispersion agree on the sign, and span 0.29 eV, or 37% of r²SCAN+rVV10's value."}, "held_by": "no bond or hydrogen bond, going by distances", "shortest_distances_Å": {"its H to an inhibitor's H": 2.19}, "height_of_its_Ru_above_the_undisturbed_layer's_highest_heavy_atom_Å": 3.2, "bader_charge_of_the_bound_molecule_e": 0.01}, "reactions": [{"sort": "scission of its Ru–EtCp bond", "equation": "Ru(EtCp)₂ → Ru(EtCp)* + EtCp*"}, {"sort": "scission of one of its C–H bonds", "equation": "Ru(EtCp)₂ → C₁₄H₁₇Ru* + H*, by C–H scission"}, {"sort": "an attack at the O that anchors the inhibitor, with a ligand going to the face's Co", "equation": "[C₅H₇O₂]* + Ru(EtCp)₂ → EtCp* + [C₅H₇O₂]Ru(EtCp)*", "outcome": "Its products didn't keep their bonds as DFT relaxed them."}], "rates": {"celsius": [150, 250, 350], "gas_pressure_Pa": 10, "log10_collisions_with_a_site_per_second": [4.2, 4.1, 4.1], "the_whole_molecule": {"vibrations": "estimated", "entropy_of_adsorption_J_per_mol_K_at_250_C_and_1_bar": -198, "desorption": {"log10_prefactor_per_second_at_250_C": 18.2, "arrhenius_activation_energy_eV_at_250_C": {"r²SCAN+rVV10": 0.66, "rev-vdW-DF2": 0.55, "optB88-vdW": 0.84}, "log10_rate_constant_per_second": {"r²SCAN+rVV10": [10.3, 11.9, 12.9], "rev-vdW-DF2": [11.7, 13.0, "at once"], "optB88-vdW": [8.2, 10.2, 11.5], "spread": [3.5, 2.8, null]}}, "log10_share_of_sites_taken_if_it_did_not_react": {"r²SCAN+rVV10": [-6.1, -7.7, -8.8], "rev-vdW-DF2": [-7.5, -8.8, -9.7], "optB88-vdW": [-4.1, -6.0, -7.4], "spread": [3.4, 2.8, 2.3]}}, "reactions": [{"equation": "Ru(EtCp)₂ → Ru(EtCp)* + EtCp*"}, {"equation": "Ru(EtCp)₂ → C₁₄H₁₇Ru* + H*, by C–H scission"}]}}, "on_the_layer_with_one_molecule_missing": {"the_layer_alone": {"room_above_the_roomiest_site_Å": 3.7, "moments_muB": {"cell": 200.55}, "work_function_eV": 3.43, "cell's_moment_by_method_muB": {"r²SCAN+rVV10": 200.5, "rev-vdW-DF2": 184.7, "optB88-vdW": 183.8}, "dipole_e_Å": 1.41}, "binding": {"value": {"quantity": "adsorption energy of the whole precursor, which is negative where it binds", "eV": {"r²SCAN+rVV10": -1.01, "optB88-vdW": -1.15, "rev-vdW-DF2": -0.84}, "agreement": "The slab's 3 methods with dispersion agree on the sign, and span 0.31 eV, or 31% of r²SCAN+rVV10's value."}, "held_by": "no bond or hydrogen bond, going by distances", "shortest_distances_Å": {"its C to the face's Co": 3.39}, "height_of_its_Ru_above_the_undisturbed_layer's_highest_heavy_atom_Å": 2.2, "bader_charge_of_the_bound_molecule_e": -0.03}, "reactions": [{"sort": "scission of its Ru–EtCp bond", "equation": "Ru(EtCp)₂ → Ru(EtCp)* + EtCp*", "outcome": "Its products didn't keep their bonds as DFT relaxed them."}, {"sort": "scission of one of its C–H bonds", "equation": "Ru(EtCp)₂ → C₁₄H₁₇Ru* + H*, by C–H scission"}, {"sort": "an attack at the O that anchors the inhibitor, with a ligand going to the face's Co", "equation": "[C₅H₇O₂]* + Ru(EtCp)₂ → EtCp* + [C₅H₇O₂]Ru(EtCp)*", "outcome": "Its products didn't keep their bonds as DFT relaxed them."}], "rates": {"celsius": [150, 250, 350], "gas_pressure_Pa": 10, "log10_collisions_with_a_site_per_second": [4.2, 4.1, 4.1], "the_whole_molecule": {"vibrations": "estimated", "entropy_of_adsorption_J_per_mol_K_at_250_C_and_1_bar": -198, "desorption": {"log10_prefactor_per_second_at_250_C": 18.2, "arrhenius_activation_energy_eV_at_250_C": {"r²SCAN+rVV10": 0.9, "rev-vdW-DF2": 0.73, "optB88-vdW": 1.04}, "log10_rate_constant_per_second": {"r²SCAN+rVV10": [7.5, 9.6, 11.0], "rev-vdW-DF2": [9.6, 11.2, 12.4], "optB88-vdW": [5.9, 8.3, 9.9], "spread": [3.7, 2.9, 2.5]}}, "log10_share_of_sites_taken_if_it_did_not_react": {"r²SCAN+rVV10": [-3.4, -5.5, -6.9], "rev-vdW-DF2": [-5.4, -7.1, -8.3], "optB88-vdW": [-1.7, -4.1, -5.8], "spread": [3.7, 3.0, 2.5]}}, "reactions": [{"equation": "Ru(EtCp)₂ → C₁₄H₁₇Ru* + H*, by C–H scission"}]}}, "run_times": ["annealing of the layer with the learned potential PET-MAD and D3(BJ), 2 runs (154 to 168 atoms): 411 to 652 s each on 16 vCPUs (Intel Xeon).", "search for the precursor's poses on the layer with the learned potential PET-MAD and D3(BJ), 2 runs (187 to 201 atoms): 1,375 to 1,837 s each on 16 vCPUs (AMD EPYC).", "search for the precursor's reaction in the layer with the learned potential PET-MAD and D3(BJ), 6 runs (187 to 201 atoms): 2,002 to 5,633 s each on 16 vCPUs (AMD EPYC).", "r²SCAN+rVV10 relaxation of a molecule in the DFT code, with the learned potential PET-MAD choosing the steps, 2 runs (33 atoms): 48 to 336 s each on 16 vCPUs (AMD EPYC).", "r²SCAN+rVV10 single point of a molecule in the DFT code, with a search for lower electronic states (33 atoms): 36 s on 16 vCPUs (AMD EPYC).", "r²SCAN+rVV10 relaxation, with the learned potential PET-MAD choosing the steps, 19 runs (154 to 201 atoms): 477 to 7,529 s each on 32 vCPUs (AMD EPYC, Intel Xeon).", "anneals by molecular dynamics, and relaxations with a learned potential, and not DFT, 6 runs (187 to 201 atoms): 166 to 226 s each on one shared H100.", "r²SCAN+rVV10 single point, with a search for lower electronic states, 11 runs (154 to 201 atoms): 455 to 903 s each on 32 vCPUs (AMD EPYC, Intel Xeon).", "r²SCAN+rVV10 held relaxation, with the learned potential PET-MAD choosing the steps (201 atoms): 1,524 s on 32 vCPUs (AMD EPYC).", "r²SCAN+rVV10 search for a saddle in the DFT code, with the learned potential PET-MAD choosing the steps, 4 runs (187 to 201 atoms): 1,512 to 4,529 s each on 32 vCPUs (AMD EPYC, Intel Xeon).", "rev-vdW-DF2 single point, with a search for lower electronic states, 11 runs (154 to 201 atoms): 260 to 1,629 s each on 32 vCPUs (AMD EPYC, Intel Xeon).", "optB88-vdW single point, with a search for lower electronic states, 11 runs (154 to 201 atoms): 233 to 501 s each on 32 vCPUs (AMD EPYC, Intel Xeon).", "rev-vdW-DF2 single point of a molecule in the DFT code, with a search for lower electronic states (33 atoms): 32 s on 16 vCPUs (AMD EPYC).", "optB88-vdW single point of a molecule in the DFT code, with a search for lower electronic states (33 atoms): 22 s on 16 vCPUs (AMD EPYC)."]}